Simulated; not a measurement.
{"material": "amorphous Al₀.₈Nd₀.₂O₁.₅ on 4H-SiC", "family": "amorphous insulators on GaN and silicon carbide", "design": {"channel": "4H-SiC", "host": "Al", "guest": "Nd", "share": 0.2, "nitrogen": 0}, "what": "one cell of amorphous Al₀.₈Nd₀.₂O₁.₅", "formula": "Al37Nd9O69", "method": "Quenched from the melt with the learned potential PET-MAD, which also gave the vibrations, and relaxed with its cell in r²SCAN (our DFT code). The gap with vibrations is from one snapshot, so its difference from the gap at rest is noisy. A gap is at Γ. It passes over one filled level for every 20 anions, and up to as many empty ones that are spread over fewer than ten atoms. Our DFT code is version 0.2.0, and VASP is version 6.6.1, in our patched build r10. PET-MAD gives forces in two ways, as the gradient of its energy and by a quicker direct prediction, which needn't agree with it. This cell was quenched with the gradient, and the glasses in the method's own check against measurements with the direct forces. The optical permittivity is from r²SCAN in VASP.", "check_against_measurements": {"summary": "Barriers for holes were compared with 18 photoemission values from three groups, mostly of simple oxides on GaN. A change of insulator within one group's values was 0.63 eV off, against 1.03 eV for predicting no change, but among the metal oxides alone it was hardly better than predicting no change. Barriers for electrons failed the same check (1.6 eV off, no better than no change), and oxynitrides, the interface's own dipole and the other properties are unchecked.", "properties": {"barrier for holes": {"bar": "missed, with an error in a change of 0.63 eV, where 0.5 was allowed and predicting no change gives 1.03", "least_change_taken_as_resolved": "0.65 eV"}}, "failed": {"barrier for electrons": "an error in a change of 1.63 eV, against a bar of 0.50 and 1.60 for predicting no change"}}, "known_limit": "Against 12 measured cases on GaN and SiC, ten of this method's conduction edges were within about 0.8 eV, as often high as low. MgO's was about 3 eV too low, and that of an oxide of Al and Ti 1.5 eV too high. So a change in the barrier for electrons between insulators was no better than predicting none. Where our DFT code holds a lanthanide's 4f shell in the core, it uses pslibrary's PAW files with an added f projector. That projector was set by agreement with VASP, so a repeat in VASP isn't wholly independent.", "caveats": ["The learned potential treated Nd as La. DFT has Nd with its 4f shell in the core, so the edges leave out any 4f levels.", "By our own rule, a cell is partly crystallised if its cations' strongest Bragg peak is over half a perfect crystal's. Glassy ones have 0.15 to 0.4 of it, and some lie between.", "The hybrid's gaps of these glasses can miss those of real films by about 2 eV either way. Silica's is 9.9 eV against a measured 8.9 (Afanas'ev and Stesmans, 2000), and MgO's barriers on GaN are 2.3 eV for holes and 0.1 for electrons, against a measured 1.2 and 2.8 (Supardan and colleagues, 2019)."], "quench_ps": 13.8, "partly_crystallised": false, "density_g_cm3": 3.99, "optical_permittivity_zz": 3.018, "gap_ev": {"r2scan": 4.233, "hse06": 5.269, "dielectric_dependent_pbe0": 6.781, "dielectric_dependent_pbe0_with_vibrations": 6.577}, "cations": {"Al": {"anions_around": 4.568, "median_bond_angstrom": 1.8}, "Nd": {"anions_around": 7.0, "median_bond_angstrom": 2.458}}, "largest_force_left_ev_angstrom": 0.051, "structure_from_learned_potential": {"lattice_angstrom": [[11.325, 0.0, 0.0], [0.0, 11.325, 0.0], [0.0, 0.0, 11.325]], "sites_fractional": [["O", 0.166, 0.5753, 0.926], ["O", 0.2685, 0.1452, 0.9197], ["O", 0.7817, 0.0964, 0.8157], ["O", 0.1859, 0.448, 0.4428], ["Al", 0.2846, 0.7458, 0.4003], ["O", 0.3281, 0.2441, 0.4899], ["O", 0.1431, 0.3729, 0.8254], ["Al", 0.9952, 0.0008, 0.1301], ["Al", 0.4324, 0.6387, 0.2325], ["Al", 0.7995, 0.1182, 0.6414], ["O", 0.6896, 0.9091, 0.9649], ["Al", 0.1234, 0.7735, 0.176], ["Al", 0.3443, 0.8693, 0.1324], ["O", 0.1262, 0.0466, 0.4029], ["Al", 0.781, 0.0868, 0.1728], ["O", 0.6834, 0.6438, 0.5004], ["Al", 0.8201, 0.9746, 0.9072], ["Al", 0.8144, 0.7318, 0.4549], ["Al", 0.7842, 0.5461, 0.0072], ["Al", 0.8556, 0.2335, 0.8253], ["O", 0.3937, 0.047, 0.3569], ["O", 0.1758, 0.6784, 0.5044], ["O", 0.5411, 0.2151, 0.4621], ["O", 0.472, 0.2388, 0.7557], ["Al", 0.0439, 0.1497, 0.3191], ["Al", 0.2906, 0.5498, 0.5056], ["O", 0.9422, 0.2491, 0.3971], ["O", 0.9192, 0.8446, 0.401], ["O", 0.7791, 0.2477, 0.5523], ["O", 0.3214, 0.7462, 0.8519], ["O", 0.4038, 0.6824, 0.5055], ["Al", 0.945, 0.2937, 0.5618], ["O", 0.9165, 0.4957, 0.9107], ["Nd", 0.1367, 0.1661, 0.7622], ["Nd", 0.5657, 0.927, 0.2869], ["O", 0.6567, 0.4694, 0.9588], ["Al", 0.7057, 0.9108, 0.5884], ["Al", 0.6839, 0.6138, 0.2406], ["O", 0.5514, 0.5763, 0.3187], ["O", 0.8471, 0.0064, 0.5449], ["O", 0.6142, 0.7331, 0.1659], ["O", 0.6981, 0.8746, 0.4354], ["O", 0.0428, 0.8668, 0.0842], ["O", 0.163, 0.2583, 0.3067], ["Al", 0.8612, 0.3407, 0.29], ["Nd", 0.3846, 0.8238, 0.6666], ["O", 0.9319, 0.1935, 0.6926], ["O", 0.7533, 0.9215, 0.1924], ["O", 0.5509, 0.58, 0.6586], ["O", 0.4007, 0.7942, 0.2633], ["Nd", 0.299, 0.1821, 0.1449], ["Al", 0.3238, 0.6287, 0.9635], ["Al", 0.4394, 0.3295, 0.4133], ["Nd", 0.123, 0.8083, 0.8777], ["O", 0.9509, 0.6315, 0.4765], ["Nd", 0.1752, 0.4701, 0.235], ["O", 0.7244, 0.0926, 0.3368], ["O", 0.1736, 0.8262, 0.3122], ["O", 0.4204, 0.0379, 0.6242], ["O", 0.0227, 0.6881, 0.708], ["Al", 0.2504, 0.9695, 0.3471], ["Al", 0.2358, 0.4927, 0.796], ["O", 0.3952, 0.581, 0.095], ["Al", 0.8282, 0.9693, 0.3817], ["O", 0.8072, 0.6966, 0.0163], ["O", 0.8082, 0.6698, 0.3074], ["O", 0.2157, 0.5311, 0.6508], ["O", 0.0568, 0.6429, 0.2161], ["O", 0.6533, 0.0543, 0.6374], ["O", 0.3731, 0.5093, 0.8613], ["O", 0.0758, 0.1357, 0.1398], ["O", 0.9033, 0.8653, 0.8357], ["O", 0.9283, 0.0418, 0.2687], ["Al", 0.6694, 0.6802, 0.6529], ["Al", 0.5332, 0.5865, 0.4892], ["Al", 0.4132, 0.1844, 0.8917], ["Al", 0.5783, 0.0131, 0.0023], ["O", 0.7496, 0.5004, 0.1562], ["O", 0.9609, 0.4546, 0.293], ["Al", 0.9882, 0.2461, 0.0702], ["Al", 0.8627, 0.4786, 0.758], ["O", 0.598, 0.8221, 0.667], ["Al", 0.0625, 0.5834, 0.5861], ["O", 0.2473, 0.7622, 0.0722], ["Al", 0.8822, 0.7413, 0.7459], ["O", 0.259, 0.9872, 0.1852], ["O", 0.8776, 0.0422, 0.0377], ["O", 0.5085, 0.0549, 0.8695], ["Al", 0.7264, 0.8062, 0.0838], ["Nd", 0.5969, 0.3474, 0.1319], ["O", 0.8108, 0.7891, 0.616], ["Al", 0.5287, 0.0964, 0.7181], ["O", 0.4522, 0.2652, 0.014], ["O", 0.3066, 0.6035, 0.3251], ["Nd", 0.0696, 0.8729, 0.5319], ["O", 0.8575, 0.2478, 0.1593], ["O", 0.7732, 0.3544, 0.781], ["O", 0.782, 0.6159, 0.7521], ["O", 0.421, 0.3263, 0.2605], ["Al", 0.1875, 0.2952, 0.4581], ["O", 0.0774, 0.3743, 0.073], ["O", 0.0991, 0.2532, 0.5724], ["O", 0.6432, 0.1201, 0.0994], ["Al", 0.9475, 0.604, 0.3199], ["Al", 0.4162, 0.1168, 0.492], ["Al", 0.0653, 0.4491, 0.9384], ["O", 0.4327, 0.4607, 0.4928], ["O", 0.7106, 0.338, 0.3289], ["O", 0.4704, 0.9423, 0.0853], ["Nd", 0.5539, 0.432, 0.7951], ["O", 0.9729, 0.2324, 0.9193], ["O", 0.9565, 0.4484, 0.6331], ["O", 0.2873, 0.8846, 0.4825], ["O", 0.1534, 0.9408, 0.7274], ["Al", 0.6929, 0.2201, 0.4261]]}, "structure_after_r2scan": {"lattice_angstrom": [[11.28, 0.237, 0.099], [0.237, 11.329, -0.093], [0.099, -0.093, 11.082]], "sites_fractional": [["O", 0.1683, 0.5748, 0.929], ["O", 0.2658, 0.1504, 0.9204], ["O", 0.7795, 0.0958, 0.8167], ["O", 0.1758, 0.4588, 0.4451], ["Al", 0.2863, 0.7512, 0.4031], ["O", 0.3229, 0.2529, 0.494], ["O", 0.1498, 0.3724, 0.8212], ["Al", 0.9989, 0.9997, 0.1287], ["Al", 0.4323, 0.6364, 0.234], ["Al", 0.7984, 0.1143, 0.6394], ["O", 0.6921, 0.9083, 0.9664], ["Al", 0.1305, 0.7718, 0.1741], ["Al", 0.3508, 0.8701, 0.1309], ["O", 0.1208, 0.0508, 0.4046], ["Al", 0.7812, 0.0907, 0.1729], ["O", 0.6848, 0.6425, 0.4955], ["Al", 0.8204, 0.9739, 0.9076], ["Al", 0.8182, 0.7283, 0.4531], ["Al", 0.7836, 0.5367, 0.0121], ["Al", 0.8558, 0.2287, 0.828], ["O", 0.3925, 0.0492, 0.3558], ["O", 0.1754, 0.6892, 0.5097], ["O", 0.5362, 0.217, 0.4603], ["O", 0.475, 0.2457, 0.7585], ["Al", 0.0371, 0.1558, 0.3201], ["Al", 0.2906, 0.5567, 0.504], ["O", 0.9309, 0.26, 0.3931], ["O", 0.9223, 0.8363, 0.395], ["O", 0.7697, 0.2464, 0.556], ["O", 0.3212, 0.7406, 0.8433], ["O", 0.4059, 0.6881, 0.5096], ["Al", 0.9369, 0.2931, 0.5595], ["O", 0.9186, 0.4861, 0.9168], ["Nd", 0.133, 0.1658, 0.7603], ["Nd", 0.5662, 0.9268, 0.2886], ["O", 0.6489, 0.4726, 0.9697], ["Al", 0.7033, 0.9069, 0.5898], ["Al", 0.6875, 0.6123, 0.2446], ["O", 0.5528, 0.5695, 0.3157], ["O", 0.8505, 0.9989, 0.5429], ["O", 0.618, 0.7359, 0.1724], ["O", 0.6984, 0.8709, 0.434], ["O", 0.0486, 0.8635, 0.0782], ["O", 0.1595, 0.2615, 0.3067], ["Al", 0.8485, 0.3594, 0.2748], ["Nd", 0.3796, 0.8352, 0.6678], ["O", 0.9297, 0.1873, 0.6889], ["O", 0.7571, 0.9209, 0.1957], ["O", 0.5598, 0.573, 0.6587], ["O", 0.4033, 0.7942, 0.2661], ["Nd", 0.2901, 0.1813, 0.1426], ["Al", 0.3269, 0.6283, 0.9628], ["Al", 0.4335, 0.333, 0.4149], ["Nd", 0.1217, 0.8016, 0.8715], ["O", 0.9535, 0.6241, 0.4736], ["Nd", 0.185, 0.4651, 0.2339], ["O", 0.7196, 0.0905, 0.337], ["O", 0.1746, 0.8303, 0.3121], ["O", 0.417, 0.0448, 0.6267], ["O", 0.0231, 0.6797, 0.7134], ["Al", 0.2497, 0.9739, 0.3471], ["Al", 0.2413, 0.4898, 0.794], ["O", 0.3993, 0.5737, 0.0952], ["Al", 0.8267, 0.9613, 0.3731], ["O", 0.8075, 0.6863, 0.0199], ["O", 0.8144, 0.6677, 0.3012], ["O", 0.2176, 0.5318, 0.6495], ["O", 0.0706, 0.6399, 0.2117], ["O", 0.6526, 0.0524, 0.6357], ["O", 0.3781, 0.5045, 0.8598], ["O", 0.0762, 0.1337, 0.1409], ["O", 0.9061, 0.8613, 0.8366], ["O", 0.9274, 0.0428, 0.2692], ["Al", 0.67, 0.6783, 0.6536], ["Al", 0.5352, 0.5847, 0.4916], ["Al", 0.409, 0.1922, 0.8937], ["Al", 0.5795, 0.0184, 0.0041], ["O", 0.757, 0.4874, 0.1653], ["O", 0.9669, 0.4537, 0.2789], ["Al", 0.9941, 0.2472, 0.0682], ["Al", 0.8631, 0.4749, 0.7619], ["O", 0.592, 0.8215, 0.667], ["Al", 0.066, 0.5802, 0.5818], ["O", 0.2586, 0.7618, 0.0691], ["Al", 0.881, 0.7356, 0.7498], ["O", 0.2591, 0.9883, 0.1829], ["O", 0.8794, 0.0404, 0.037], ["O", 0.5067, 0.0585, 0.8711], ["Al", 0.7305, 0.8046, 0.0865], ["Nd", 0.5804, 0.3575, 0.1373], ["O", 0.8081, 0.7834, 0.6184], ["Al", 0.5277, 0.0994, 0.7186], ["O", 0.4449, 0.2637, 0.0238], ["O", 0.3071, 0.6046, 0.3292], ["Nd", 0.068, 0.8817, 0.5267], ["O", 0.8584, 0.2506, 0.1528], ["O", 0.7734, 0.3543, 0.7892], ["O", 0.7812, 0.6145, 0.7579], ["O", 0.4012, 0.3379, 0.2616], ["Al", 0.1809, 0.3044, 0.4598], ["O", 0.0931, 0.3654, 0.0704], ["O", 0.0936, 0.253, 0.5708], ["O", 0.6438, 0.1265, 0.0987], ["Al", 0.9567, 0.6026, 0.3131], ["Al", 0.4125, 0.1228, 0.4924], ["Al", 0.0723, 0.449, 0.9402], ["O", 0.4318, 0.465, 0.4949], ["O", 0.699, 0.3382, 0.3252], ["O", 0.4763, 0.9445, 0.0898], ["Nd", 0.5608, 0.4297, 0.7949], ["O", 0.9804, 0.224, 0.9145], ["O", 0.9513, 0.4436, 0.6319], ["O", 0.2851, 0.8915, 0.4849], ["O", 0.1542, 0.9406, 0.7281], ["Al", 0.69, 0.2215, 0.4242]]}, "run_times": ["r²SCAN and HSE06 on the channel's crystal in our DFT code (8 atoms): 8 s on 16 vCPUs (Intel Xeon).", "melt and quench of the insulator on the channel with PET-MAD, 10 runs (290 atoms): 1,314 to 1,888 s each on 16 vCPUs (AMD EPYC).", "r²SCAN relaxation of the stack in our DFT code, 10 runs (386 atoms): 191 to 521 s each on 16 vCPUs (AMD EPYC).", "melt, quench and vibrations of the glass with PET-MAD, on its energy's gradient, 6 runs (115 atoms): 3,627 to 3,780 s each on 4 vCPUs (AMD EPYC).", "r²SCAN relaxation of the glass in our DFT code, 6 runs (115 atoms): 89 to 259 s each on 16 vCPUs (AMD EPYC, Intel Xeon).", "levels of the glass in our DFT code, once with HSE06 and twice with dielectric-dependent PBE0, 6 runs (115 atoms): 187 to 469 s each on 16 vCPUs (AMD EPYC, Intel Xeon)."]}